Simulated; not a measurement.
{"formula": "Li3Cr2PuS6", "space_group": "C2/m", "property": "band gap", "method": {"name": "HSE06, without phonons or spin–orbit coupling", "program": "dft", "known_error": "We have no test on such magnets, and in our tests on four magnetic dioxides of actinides HSE06 missed the measured gap by 0.3 eV on average."}, "notes": ["The least direct gap is taken within one spin.", "HSE06's band edges were sought on its k-mesh, at points where the ground state's bands lie at or near their edges, and where its own levels pointed to a narrower gap. So a place that symmetry doesn't fix is usually taken from those bands, and is only rough.", "HSE06 can open a false gap in a magnetic chalcogenide, pnictide or intermetallic compound of V, Cr, Fe, Co or Ni that is really a metal, or make a real gap far too wide: in one of our tests three times the measured one.", "HSE06 with spin–orbit coupling isn't set up here for magnets.", "Spin–orbit coupling, which is left out, splits a partly filled f shell, and may change this gap markedly.", "Coordinates of k are in the reciprocal axes of the conventional cell.", "The remaining notes are on the crystal's structure and ground state.", "A partly filled 5f shell has several states in r²SCAN, and a calculation can end in one that is up to 0.1 eV per atom above the lowest, with another gap and another ranking of the magnetic orders.", "r²SCAN puts the filled 5f levels of plutonium too high and the empty ones too low, so the real gap may be much wider than r²SCAN's.", "The ground state's two gaps alone don't show whether spin–orbit coupling has inverted the bands.", "r²SCAN can choose the wrong magnetic order, or give one to a crystal that really has none."], "caution": "The crystal's structure or ground state is in some doubt; see the notes after the results.", "structure": {"cell": {"a": 6.301, "b": 10.948, "c": 6.467, "beta": 109.1}, "sites": [["Li", "2a", 0, 0, 0], ["Li", "4g", 0, 0.3329, 0], ["Cr", "4h", 0, 0.1669, 0.5], ["Pu", "2d", 0, 0.5, 0.5], ["S", "4i", 0.213, 0, 0.7385], ["S", "8j", 0.2394, 0.1834, 0.2673]], "relaxed_in": "r²SCAN", "starting_structure": "a calculated one from the Alexandria database"}, "values": {"band_gap_eV": 1.6, "gap_type": "indirect", "valence_top_at": "Γ", "conduction_bottom_at": "zone-boundary point k = (0.5, 0.5, 0)", "least_direct_gap_eV": 1.88, "least_direct_gap_at": "near k = (0.03, 0.28, 0.06)", "band_gap_with_spin_orbit_eV": null}, "ground_state": {"method": "r²SCAN", "program": "dft", "energy_above_hull_meV_per_atom": 42, "band_gap_eV": 0.34, "band_gap_with_spin_orbit_eV": 0.17, "magnetic_order": "ferromagnetic", "kind_of_order_is_decided_in_this_method": false}, "notes_on_the_results": {"notes": ["Both edges belong to the majority spin.", "The remaining notes are on the crystal's structure and ground state.", "The ground state's moments on plutonium are the spins alone, without the orbital moments that spin–orbit coupling brings. The real moments on plutonium, and their order, may be quite different, or they may vanish.", "The magnetic order is undecided, since the lowest states are too close to rank with confidence.", "The gap depends on the order: in r²SCAN and on the same k-points, another state, with opposed spins and no net moment, has a gap that is 0.19 eV wider."]}, "run_times": {"this_property": ["HSE06 single point with band energies, 2 runs (12 atoms, 36 k-points, bands at 5 k-points, spin-polarised): 3.6 to 3.9 min each on 16 vCPUs (Intel Xeon).", "PBEsol+U single point, 3 runs (12 atoms, 18 k-points, spin-polarised): 23 to 64 s each on 4 vCPUs (Intel Xeon), summing to 1.9 min.", "PBEsol+U search for the lowest filling of the orbitals (12 atoms, 18 k-points, spin-polarised, light settings): 99 s on 4 vCPUs (Intel Xeon).", "Together these used 2.2 vCPU-hours."]}}